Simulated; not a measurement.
{"formula": "Rb2YNpO6", "space_group": "Fm-3m", "property": "effective masses", "method": {"name": "r²SCAN without spin–orbit coupling or phonons, as the bare bands' conductivity masses, averaged over each edge's carriers at 300 K", "program": "The DFT code and BoltzTraP2 26.3.1"}, "notes": ["The distance to the next band is the least at one k-point, among the states within 0.1 eV of the edge.", "Values are capped at 50 mₑ. A heavier mass is only rough, and the interpolation's noise can make it far too light.", "In reality an actinide's 5f bands are much changed by spin–orbit coupling and by correlation, which are left out, so the figures for any edge that is made of them are only a rough guide.", "Coordinates of k are in the reciprocal axes of the conventional cell.", "The remaining notes are on the crystal's structure and ground state.", "Where empty 5f levels set the gap, that in r²SCAN can be far narrower than a hybrid functional's, and we haven't tested it against measurement.", "With spin–orbit coupling a gap in r²SCAN is usually too narrow, so it needn't be nearer the real one than the gap without."], "caution": "Some of these results are doubtful; see the notes after them.", "values": {"electron_mass_mₑ": "over 50", "electron_density_of_states_mass_mₑ": 49, "effective_density_of_conduction_states_at_300_K_per_cm3": 8.5e+21, "conduction_bottom_at": "Γ", "distance_to_the_next_conduction_band_eV": 0.78, "hole_mass_mₑ": 3.0, "hole_density_of_states_mass_mₑ": 25, "effective_density_of_valence_states_at_300_K_per_cm3": 3.1e+21, "valence_top_at": "near k = (0.98, 0.36, 0)", "distance_to_the_next_valence_band_eV": 0.0}, "structure": {"cell": {"a": 8.598}, "sites": [["Rb", "8c", 0.25, 0.25, 0.25], ["Y", "4a", 0, 0, 0], ["Np", "4b", 0.5, 0.5, 0.5], ["O", "24e", 0.2647, 0, 0]], "relaxed_in": "r²SCAN", "starting_structure": "a calculated one from the Alexandria database"}, "ground_state": {"method": "r²SCAN", "program": "dft", "energy_above_hull_meV_per_atom": 21, "magnetic_order": "none"}, "notes_on_the_results": {"notes": ["Electrons, whose edge lies at Γ: 1700 mₑ in all directions. Their density-of-states mass, with all bands and valleys, is 48.6 mₑ. At the edge's own wavevector, the next band lies 1.04 eV higher. Among the states within 0.1 eV of the edge, that vertical distance falls to about 0.78 eV.", "With spin–orbit coupling the conduction bottom is at L, so the electrons' masses may differ from these.", "The gap of these bands, 1.38 eV, is well under HSE06's with spin–orbit coupling, 2.67, so their edges may be other states than the real ones, or have other shapes."], "on_the_method": {"known_error": "We have no test on bands as narrow as its electrons', whose masses depend strongly on the functional, and whose real carriers often hop as small polarons."}}, "run_times": {"this_property": ["r²SCAN single point with band energies, 4 runs (10 atoms, 4×4×4 k-mesh): from 4 s (bands at 1 k-point) to 25 s (bands at 120 k-points) on 4 vCPUs (Intel Xeon), summing to 52 s.", "r²SCAN single point with band energies, 3 runs (10 atoms, 4×4×4 k-mesh): from 8 s (bands at 249 k-points) to 17 s (bands at 320 k-points) on 16 vCPUs (Intel Xeon), summing to 37 s.", "BoltzTraP2, band interpolation and Boltzmann transport (10 atoms, 7 bands, 466 irreducible k-points): 18 s on 4 vCPUs (AMD EPYC).", "Together these used 15 vCPU-minutes."]}}